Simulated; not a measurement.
{"formula": "MnIr3", "space_group": "Pmm2", "property": "altermagnetism and spin splitting", "method": {"name": "r²SCAN", "program": "dft", "known_error": "Its classing of a given order agreed with a second analysis for all 137 antiferromagnets in our tests, so it is as sure as the calculated order and structure."}, "notes": ["The values leave out spin–orbit coupling.", "The remaining notes are on the crystal's structure and ground state.", "r²SCAN can give a metal moments that are too large, or that the real one lacks, and can choose the wrong order."], "caution": "The crystal's structure or ground state is in some doubt; see the notes after the results.", "values": {"is_altermagnet": false, "largest_spin_moment_within_a_sphere_μB": 3.58}, "structure": {"cell": {"a": 2.736, "b": 4.353, "c": 4.702}, "sites": [["Mn", "1a", 0, 0, 0], ["Ir", "1b", 0, 0.5, 0.3401], ["Ir", "1c", 0.5, 0, 0.5007], ["Ir", "1d", 0.5, 0.5, 0.8417]], "relaxed_in": "r²SCAN", "starting_structure": "a calculated one from the Alexandria database"}, "ground_state": {"method": "r²SCAN", "program": "dft", "energy_above_hull_meV_per_atom": 37, "magnetic_order": "antiferromagnetic"}, "notes_on_the_results": {"notes": ["In the calculated order, spins are opposed in all of the Mn–Mn pairs at 2.74 Å. The real crystal's pattern can be another.", "It isn't an altermagnet, since a translation takes one spin's atoms to the other's, which makes the two spins' bands the same at every k-point. None of the orders that were searched is one.", "The remaining notes are on the crystal's structure and ground state.", "Another structure of this formula, one built by analogy with a form of FeIr₃, in space group I4/mmm, lies 21 meV per atom below the crystal."]}}